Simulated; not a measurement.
{"material": "VP₄ on F-terminated diamond(001)", "family": "contacts to diamond", "design": {"semiconductor": "diamond", "face": "(001)", "contact": "VP4", "termination": "F"}, "name": "VP₄ on F-terminated diamond(001)", "semiconductor": "diamond", "semiconductor_face": "(001)", "contact": "VP4", "contact_structure": "relaxed from COD 1536132", "contact_space_group": "C2/c", "spin": "none, so any magnetic order is left out", "terminating_element": "F", "segregated_element": null, "method": "Periodic cells of alternating semiconductor and contact, each with two interfaces and its own orientation of the contact, which takes the strain. The learned potential PET-MAD chose each cell's endings and arrangement. Our DFT code then relaxed all but the semiconductor's middle in r²SCAN (PAW, 480 eV). A barrier joins r²SCAN's Fermi level to the bulk's HSE06 band edges through the electrostatic potential in that middle, with spin–orbit coupling in the valence edge. It and the interface energy are means of the cell's two interfaces. The interface energy is against the bulk semiconductor and the strained contact, whose strain energy is the learned potential's, at the chemical potentials given, which are in the middle of any range that is left free, and against the pure element for any added atoms. That with no reservoir has each cell at the potentials that favour it least, of those that the two crystals allow. A relaxation has settled once its forces are under 0.12 eV/Å and the next step promises under 0.03 eV, or once they are under 0.35 eV/Å and two steps have gained under 0.03 eV.", "check_against_measurements": {"summary": "This method failed its comparison with measurements on such contacts. Against published hole barriers of 38 contacts on bare or terminated diamond, it was 0.62 eV off (root mean square), and 0.31 eV too high on average. The difference between two contacts or terminations was 0.66 eV off, which ties with the 0.67 eV of predicting none. Compounds and interface energies are unchecked. That comparison came before terminated faces were made to keep their order, and a rerun of most of those cases was no better. The calculated gap is 5.30 eV, against a measured 5.47 (as quoted by Baumann and Nemanich, Journal of Applied Physics 83, 2072, 1998). So these values are this method's, and aren't known to be a real contact's.", "properties": {}}, "notes": ["with one cell, the barrier is that of the arrangement found, and another search could give a different one", "the interface energy includes the added atoms' binding, against their own gas or crystal, so it can be negative", "every interface is clean and at 0 K; the search lets the outer 3 to 4 Å of each crystal mix, which for a reactive metal can take up most or all of the contact, as that may be only 11 Å thick", "the search is short and can miss the lowest arrangement, and the barriers have no image lowering or band bending", "the k-mesh is shifted to leave out the zone's centre, so states at a band's very edge aren't sampled; a negative barrier means that the Fermi level lies in the band, and its size is rough", "VASP supplied the band edges' small steps from the k-mesh to the true extrema, and the spin–orbit shift", "each face has one terminating atom for each of its outer atoms, and the search favoured arrangements that keep that layer on it under the contact"], "electron_barrier_eV": 2.03, "hole_barrier_eV": 3.27, "hse06_band_gap_eV": 5.3, "interface_energy_J_per_m2": -3.28, "interface_energy_with_no_reservoir_J_per_m2": -3.01, "values_are": "means over the cells", "cells_without_a_result": 0, "barrier_standard_error_eV": 0.23, "barrier_standard_error_is": "from the 0.23 eV by which such a contact's cells usually scatter", "chemical_potentials_against_the_elements_eV": {"C": 0.0, "V": -1.02, "P": -0.25}, "cells": [{"contact_face": "(021)", "contact_strains_percent": [0.4, -6.8], "area_angstrom2": 38.0, "formula": "C132F12P29V6", "electron_barrier_eV": 2.03, "hole_barrier_eV": 3.27, "interface_energy_J_per_m2": -3.28, "rough_electron_barriers_at_the_semiconductors_upper_and_lower_faces_from_the_field_in_its_middle_eV": [1.97, 2.09], "k_mesh": [6, 4, 1], "largest_force_eV_per_angstrom": 0.217, "relaxation_settled": true, "thickest_mixed_layer_angstrom": 0.0, "contact_atoms": 35, "contact_atoms_over_3.6_angstrom_from_the_semiconductors": 35, "structure_from_the_learned_potential": {"lattice_angstrom": [[5.035, 0.0, 0.0], [0.0, 7.553, 0.0], [-1.167, -1.458, 40.356]], "species": ["P", "V", "P", "V", "P", "P", "P", "P", "P", "F", "F", "F", "F", "F", "F", "C", "C", "C", "C", "C", "C", "C", "C", "C", "C", "C", "C", "C", "C", "C", "C", "C", "C", "C", "C", "C", "C", "C", "C", "C", "C", "C", "C", "C", "C", "C", "C", "C", "C", "C", "C", "C", "C", "C", "C", "C", "C", "C", "C", "C", "C", "C", "C", "C", "C", "C", "C", "C", "C", "C", "C", "C", "C", "C", "C", "C", "C", "C", "C", "C", "C", "C", "C", "C", "C", "C", "C", "C", "C", "C", "C", "C", "C", "C", "C", "C", "C", "C", "C", "C", "C", "C", "C", "C", "C", "C", "C", "C", "C", "C", "C", "C", "C", "C", "C", "C", "C", "C", "C", "C", "C", "C", "C", "C", "C", "C", "C", "C", "C", "C", "C", "C", "C", "C", "C", "C", "C", "C", "C", "C", "C", "C", "C", "C", "C", "C", "C", "F", "F", "F", "F", "F", "F", "P", "P", "P", "P", "P", "P", "P", "V", "V", "P", "P", "P", "P", "P", "P", "P", "P", "V", "V", "P", "P", "P", "P", "P", "P", "P"], "cartesian_positions_angstrom": [[1.232, 0.569, -16.042], [3.869, 4.913, -16.032], [0.278, 6.421, -14.966], [2.924, 2.051, -14.962], [4.667, 3.499, -14.455], [2.223, 5.626, -14.322], [1.571, 3.575, -13.548], [4.546, 0.493, -13.541], [2.587, 7.499, -13.059], [3.794, 3.792, -10.091], [3.796, 6.298, -10.086], [3.808, 1.268, -10.083], [1.249, 1.262, -10.087], [1.253, 6.29, -10.094], [1.236, 3.775, -10.083], [3.33, 1.266, -8.818], [1.704, 6.296, -8.819], [3.335, 3.782, -8.82], [1.709, 1.262, -8.816], [3.325, 6.302, -8.819], [1.711, 3.775, -8.817], [1.344, 5.036, -8.017], [3.698, 5.043, -8.021], [1.342, 7.556, -8.017], [3.693, 0.007, -8.013], [1.346, 2.518, -8.011], [3.696, 2.524, -8.015], [0.003, 2.521, -7.206], [0.003, 0.002, -7.207], [5.037, 5.038, -7.206], [2.522, 2.518, -7.03], [2.523, 5.037, -7.036], [2.515, 0.006, -7.031], [0.001, 3.78, -6.279], [5.033, 1.261, -6.28], [5.034, 6.298, -6.28], [2.521, 1.262, -6.174], [2.517, 6.297, -6.182], [2.52, 3.778, -6.18], [1.247, 3.782, -5.34], [3.788, 6.296, -5.338], [1.245, 1.261, -5.341], [3.792, 1.261, -5.337], [3.792, 3.779, -5.341], [1.246, 6.298, -5.341], [3.789, 2.521, -4.45], [1.246, 2.523, -4.452], [3.79, 7.556, -4.447], [1.246, 5.041, -4.449], [1.245, 7.556, -4.45], [3.79, 5.036, -4.449], [2.518, 0.0, -3.561], [2.518, 2.518, -3.561], [2.518, 5.036, -3.561], [0.0, 0.0, -3.561], [0.0, 2.518, -3.561], [0.0, 5.036, -3.561], [2.518, 1.259, -2.67], [2.518, 3.777, -2.67], [2.518, 6.294, -2.67], [0.0, 1.259, -2.67], [0.0, 3.777, -2.67], [5.036, 6.294, -2.67], [3.777, 6.294, -1.78], [3.777, 1.259, -1.78], [3.777, 3.777, -1.78], [1.259, 6.294, -1.78], [1.259, 1.259, -1.78], [1.259, 3.777, -1.78], [3.777, 7.553, -0.89], [3.777, 2.518, -0.89], [3.777, 5.036, -0.89], [1.259, 7.553, -0.89], [1.259, 2.518, -0.89], [1.259, 5.036, -0.89], [0.0, 5.036, 0.0], [0.0, 0.0, 0.0], [0.0, 2.518, 0.0], [2.518, 5.036, 0.0], [2.518, 0.0, 0.0], [2.518, 2.518, 0.0], [0.0, 6.294, 0.89], [0.0, 1.259, 0.89], [0.0, 3.777, 0.89], [2.518, 6.294, 0.89], [2.518, 1.259, 0.89], [2.518, 3.777, 0.89], [1.259, 3.777, 1.78], [1.259, 6.294, 1.78], [1.259, 1.259, 1.78], [3.777, 3.777, 1.78], [3.777, 6.294, 1.78], [3.777, 1.259, 1.78], [1.259, 5.036, 2.67], [1.259, 7.553, 2.67], [1.259, 2.518, 2.67], [3.777, 5.036, 2.67], [3.777, 7.553, 2.67], [3.777, 2.518, 2.67], [2.518, 2.518, 3.561], [2.518, 5.036, 3.561], [2.518, 0.0, 3.561], [5.036, 2.518, 3.561], [5.036, 5.036, 3.561], [5.036, 0.0, 3.561], [2.523, 1.258, 4.442], [2.523, 6.294, 4.443], [2.519, 3.777, 4.441], [0.001, 3.777, 4.453], [5.037, 6.295, 4.452], [5.04, 1.259, 4.451], [3.762, 3.776, 5.334], [3.766, 6.294, 5.339], [1.276, 1.261, 5.335], [3.768, 1.261, 5.335], [1.275, 3.776, 5.335], [1.276, 6.296, 5.334], [3.766, 7.555, 6.223], [1.276, 2.518, 6.225], [1.278, 0.002, 6.223], [3.762, 2.518, 6.224], [1.275, 5.036, 6.222], [3.762, 5.033, 6.224], [5.039, 0.003, 7.062], [0.002, 5.034, 7.06], [0.001, 2.519, 7.061], [2.521, 0.0, 7.164], [2.52, 2.519, 7.166], [2.518, 5.036, 7.164], [5.038, 3.776, 7.92], [0.007, 6.294, 7.915], [5.038, 1.262, 7.921], [2.518, 6.294, 8.089], [2.519, 1.259, 8.089], [2.517, 3.777, 8.089], [3.862, 6.296, 8.895], [1.178, 3.779, 8.903], [1.18, 1.258, 8.904], [3.858, 3.773, 8.901], [3.859, 1.259, 8.902], [1.179, 6.293, 8.903], [4.227, 5.036, 9.694], [4.235, 7.552, 9.701], [4.225, 2.516, 9.71], [0.82, -0.002, 9.708], [0.809, 5.036, 9.704], [0.81, 2.519, 9.701], [3.758, 5.047, 10.965], [3.764, 7.544, 10.97], [1.284, 7.552, 10.979], [3.759, 2.52, 10.982], [1.262, 5.034, 10.982], [1.264, 2.517, 10.976], [3.432, 4.248, 13.98], [4.909, 5.957, 14.16], [1.672, 1.663, 14.716], [1.829, 5.241, 14.955], [2.428, 7.277, 15.712], [0.107, 2.416, 15.994], [4.518, 6.844, 16.175], [2.445, 3.379, 16.337], [1.115, 0.736, 17.256], [3.967, 4.993, 17.339], [0.978, 4.474, 17.86], [2.736, 2.046, 18.313], [1.514, 6.408, 18.789], [4.714, 1.51, 18.918], [3.511, 5.862, 19.364], [0.276, 3.488, 19.75], [2.286, 2.984, 20.314], [0.05, 7.235, 20.354], [3.889, 4.447, 21.278], [1.614, 1.131, 21.375], [3.655, 0.666, 21.874], [0.441, 5.836, 22.258], [4.236, 2.614, 22.796], [2.438, 5.312, 22.826], [1.18, 1.997, 23.416], [3.083, 7.227, 23.752]]}, "structure_relaxed_in_r2scan": {"lattice_angstrom": [[5.035, 0.0, 0.0], [0.0, 7.553, 0.0], [-1.229, -1.466, 40.468]], "species": ["P", "V", "P", "V", "P", "P", "P", "P", "P", "F", "F", "F", "F", "F", "F", "C", "C", "C", "C", "C", "C", "C", "C", "C", "C", "C", "C", "C", "C", "C", "C", "C", "C", "C", "C", "C", "C", "C", "C", "C", "C", "C", "C", "C", "C", "C", "C", "C", "C", "C", "C", "C", "C", "C", "C", "C", "C", "C", "C", "C", "C", "C", "C", "C", "C", "C", "C", "C", "C", "C", "C", "C", "C", "C", "C", "C", "C", "C", "C", "C", "C", "C", "C", "C", "C", "C", "C", "C", "C", "C", "C", "C", "C", "C", "C", "C", "C", "C", "C", "C", "C", "C", "C", "C", "C", "C", "C", "C", "C", "C", "C", "C", "C", "C", "C", "C", "C", "C", "C", "C", "C", "C", "C", "C", "C", "C", "C", "C", "C", "C", "C", "C", "C", "C", "C", "C", "C", "C", "C", "C", "C", "C", "C", "C", "C", "C", "C", "F", "F", "F", "F", "F", "F", "P", "P", "P", "P", "P", "P", "P", "V", "V", "P", "P", "P", "P", "P", "P", "P", "P", "V", "V", "P", "P", "P", "P", "P", "P", "P"], "cartesian_positions_angstrom": [[1.241, 0.545, -16.066], [3.828, 4.919, -16.013], [0.266, 6.404, -15.026], [2.955, 1.935, -14.91], [4.702, 3.469, -14.502], [2.202, 5.617, -14.411], [1.589, 3.566, -13.605], [4.594, 0.473, -13.508], [2.575, 7.589, -13.211], [3.774, 3.782, -10.096], [3.777, 6.291, -10.096], [3.786, 1.259, -10.089], [1.255, 1.261, -10.091], [1.243, 6.298, -10.096], [1.249, 3.776, -10.092], [3.324, 1.26, -8.824], [1.7, 6.292, -8.832], [3.32, 3.78, -8.829], [1.703, 1.258, -8.823], [3.321, 6.292, -8.831], [1.7, 3.782, -8.824], [1.333, 5.039, -8.015], [3.695, 5.037, -8.022], [1.335, 7.548, -8.023], [3.694, -0.005, -8.024], [1.336, 2.52, -8.021], [3.694, 2.523, -8.022], [-0.003, 2.518, -7.211], [-0.003, -0.001, -7.212], [5.03, 5.036, -7.205], [2.516, 2.518, -7.036], [2.517, 5.037, -7.033], [2.514, -0.002, -7.038], [-0.003, 3.775, -6.283], [5.032, 1.259, -6.286], [5.03, 6.296, -6.281], [2.518, 1.257, -6.185], [2.52, 6.295, -6.179], [2.515, 3.776, -6.182], [1.243, 3.775, -5.342], [3.789, 6.293, -5.336], [1.245, 1.257, -5.346], [3.787, 1.258, -5.34], [3.787, 3.781, -5.341], [1.245, 6.292, -5.343], [3.79, 2.52, -4.452], [1.245, 2.514, -4.452], [3.789, 7.552, -4.448], [1.246, 5.033, -4.45], [1.246, 7.552, -4.452], [3.789, 5.036, -4.447], [2.518, 0.0, -3.561], [2.518, 2.518, -3.561], [2.518, 5.036, -3.561], [0.0, 0.0, -3.561], [0.0, 2.518, -3.561], [0.0, 5.036, -3.561], [2.518, 1.259, -2.67], [2.518, 3.777, -2.67], [2.518, 6.294, -2.67], [0.0, 1.259, -2.67], [0.0, 3.777, -2.67], [5.036, 6.294, -2.67], [3.777, 6.294, -1.78], [3.777, 1.259, -1.78], [3.777, 3.777, -1.78], [1.259, 6.294, -1.78], [1.259, 1.259, -1.78], [1.259, 3.777, -1.78], [3.777, 7.553, -0.89], [3.777, 2.518, -0.89], [3.777, 5.036, -0.89], [1.259, 7.553, -0.89], [1.259, 2.518, -0.89], [1.259, 5.036, -0.89], [0.0, 5.036, 0.0], [0.0, 0.0, 0.0], [0.0, 2.518, 0.0], [2.518, 5.036, 0.0], [2.518, 0.0, 0.0], [2.518, 2.518, 0.0], [0.0, 6.294, 0.89], [0.0, 1.259, 0.89], [0.0, 3.777, 0.89], [2.518, 6.294, 0.89], [2.518, 1.259, 0.89], [2.518, 3.777, 0.89], [1.259, 3.777, 1.78], [1.259, 6.294, 1.78], [1.259, 1.259, 1.78], [3.777, 3.777, 1.78], [3.777, 6.294, 1.78], [3.777, 1.259, 1.78], [1.259, 5.036, 2.67], [1.259, 7.553, 2.67], [1.259, 2.518, 2.67], [3.777, 5.036, 2.67], [3.777, 7.553, 2.67], [3.777, 2.518, 2.67], [2.518, 2.518, 3.561], [2.518, 5.036, 3.561], [2.518, 0.0, 3.561], [5.036, 2.518, 3.561], [5.036, 5.036, 3.561], [5.036, 0.0, 3.561], [2.516, 1.259, 4.445], [2.517, 6.294, 4.446], [2.515, 3.776, 4.446], [-0.002, 3.777, 4.455], [5.035, 6.294, 4.456], [5.034, 1.259, 4.456], [3.761, 3.777, 5.338], [3.762, 6.295, 5.339], [1.272, 1.259, 5.338], [3.761, 1.259, 5.338], [1.27, 3.776, 5.34], [1.272, 6.295, 5.339], [3.762, 7.554, 6.23], [1.275, 2.517, 6.229], [1.275, 0.001, 6.228], [3.759, 2.518, 6.229], [1.273, 5.036, 6.228], [3.761, 5.036, 6.228], [5.037, -0.002, 7.069], [-0.0, 5.037, 7.068], [-0.0, 2.519, 7.067], [2.518, -0.001, 7.174], [2.517, 2.519, 7.177], [2.516, 5.036, 7.173], [5.035, 3.778, 7.922], [-0.001, 6.294, 7.926], [5.035, 1.259, 7.921], [2.518, 6.294, 8.098], [2.519, 1.258, 8.098], [2.516, 3.779, 8.1], [3.854, 6.296, 8.911], [1.179, 3.778, 8.911], [1.18, 1.258, 8.908], [3.854, 3.777, 8.908], [3.856, 1.259, 8.909], [1.182, 6.295, 8.911], [4.221, 5.036, 9.712], [4.226, 7.554, 9.714], [4.223, 2.519, 9.714], [0.811, 0.001, 9.717], [0.806, 5.037, 9.714], [0.809, 2.517, 9.714], [3.762, 5.04, 10.978], [3.768, 7.554, 10.98], [1.269, 7.552, 10.983], [3.764, 2.521, 10.98], [1.259, 5.037, 10.984], [1.269, 2.519, 10.979], [3.452, 4.2, 14.082], [4.943, 5.937, 14.159], [1.719, 1.752, 14.729], [1.839, 5.243, 14.975], [2.479, 7.281, 15.651], [0.105, 2.447, 15.992], [4.558, 6.846, 16.15], [2.482, 3.417, 16.351], [1.167, 0.796, 17.15], [3.98, 5.03, 17.369], [0.977, 4.504, 17.903], [2.757, 1.98, 18.331], [1.483, 6.466, 18.843], [4.745, 1.404, 18.922], [3.486, 5.894, 19.407], [0.275, 3.432, 19.742], [2.287, 2.944, 20.327], [0.013, 7.158, 20.51], [3.887, 4.441, 21.286], [1.564, 1.123, 21.451], [3.599, 0.671, 21.99], [0.407, 5.763, 22.375], [4.164, 2.618, 22.884], [2.434, 5.28, 22.874], [1.119, 2.019, 23.458], [3.019, 7.184, 23.838]]}}], "notes_on_the_results": {"notes": ["the search could add or remove atoms at the chemical potentials given, as if from a reservoir, and the interface energy includes what that gained; had the two crystals been their only source, with pure elements left over, the same cells would give −3.01 J/m², or less if those elements reacted in turn"]}, "run_times": ["structure search with the learned potential PET-MAD (179 atoms): 1,334 s on 16 vCPUs (AMD EPYC).", "r²SCAN relaxation in our DFT code (179 atoms): 235 s on 16 vCPUs (Intel Xeon).", "r²SCAN single point in our DFT code (179 atoms): 709 s on 16 vCPUs (Intel Xeon)."]}